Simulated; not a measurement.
{"formula": "Ti2Ir5ZnB2", "space_group": "P4/mbm", "property": "Bader charges", "method": {"name": "r²SCAN, with Bader's analysis of the density", "program": "our DFT code", "known_error": "In our tests on over 100 crystals, our DFT code's and VASP's mean charges of an element differed by 0.01 e in the median, and by about 0.3 e at most, in perchlorates, where our DFT code's match a calculation with all the electrons."}, "notes": ["Sites are numbered by element in the order of the structure's list, and are given only where an element's atoms differ by 0.05 e or more.", "A Bader charge is not an oxidation state: in a salt it's usually smaller, and in an alloy it also counts how the atoms share the space.", "Our own script averages the atoms' charges, and gives any maximum of the density on a bond between two like atoms of a non-metal or metalloid to those atoms.", "Electrons between the atoms, as in an electride, count as an atom's unless the density has a maximum there.", "The values leave out spin–orbit coupling."], "caution": "The crystal's structure or ground state is in some doubt; see the notes after the results.", "values": {"mean_charges_e": {"Ti": 1.6, "Ir": -0.8, "Zn": 0.5, "B": 0.15}, "charges_of_unlike_sites_e": {"Ir1": -0.74, "Ir2": -0.82}, "mean_basin_volumes_Å3": {"Ti": 9.2, "Ir": 17.4, "Zn": 9.7, "B": 6.0}}, "structure": {"cell": {"a": 9.248, "c": 2.981}, "sites": [["Ti", "4g", 0.1765, 0.6765, 0], ["Ir", "2c", 0, 0.5, 0.5], ["Ir", "8j", 0.071, 0.2154, 0.5], ["Zn", "2a", 0, 0, 0], ["B", "4g", 0.3738, 0.8738, 0]], "relaxed_in": "r²SCAN", "starting_structure": "a calculated one from the Alexandria database"}, "ground_state": {"method": "r²SCAN", "program": "our DFT code", "energy_above_hull_meV_per_atom": 30, "magnetic_order": "antiferromagnetic", "kind_of_order_is_decided_in_this_method": false}, "notes_on_the_results": {"notes": ["The remaining notes are on the crystal's structure and ground state.", "The magnetic order is undecided, since the lowest states are too close to rank with confidence. DFT often gives a metal weak moments that the real one lacks, so this one's may not be real."]}, "run_times": {"this_property": ["Our DFT code, r²SCAN single point with Bader charges (20 atoms, 352 k-points, spin-polarised): 4.4 min on 16 vCPUs (Intel Xeon)."]}}